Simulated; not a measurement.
{"formula": "Ba5Ga4Se10", "space_group": "Fmm2", "property": "relaxed structure and formation energy", "method": {"name": "r²SCAN+rVV10", "program": "dft"}, "notes": ["A learned potential took the relaxation's first steps, and DFT finished it. No distortion of lower symmetry was looked for, except any that an order of spins or orbitals brings, so the crystal may be unstable against one.", "The hull is built from a list of measured and predicted phases of these elements, in the same method. Most of those were relaxed by a learned potential and then loosely by DFT, which in a few left the potential's cell as it was.", "A label such as Ba1 counts that element's sites, in the structure's order.", "The formation energy is relative to bcc Ba, α-Ga and trigonal Se.", "Our list of phases has no other structure of this formula, so none was compared.", "The relaxed crystal is itself among the listed phases, one from the Materials Project.", "The gap in r²SCAN+rVV10 is typically 20 to 30% too narrow, by our tests."], "structure": {"cell": {"a": 12.485, "b": 14.039, "c": 12.271}, "sites": [["Ba", "4a", 0, 0, 0], ["Ba", "8b", 0.25, 0.25, 0.099], ["Ba", "8d", 0.1443, 0, 0.3519], ["Ga", "8c", 0, 0.2509, 0.3438], ["Ga", "8d", 0.098, 0, 0.716], ["Se", "8c", 0, 0.1472, 0.1922], ["Se", "8c", 0, 0.1534, 0.4996], ["Se", "8d", 0.2465, 0, 0.5972], ["Se", "16e", 0.1524, 0.1416, 0.8372]], "relaxed_in": "r²SCAN+rVV10", "before_relaxation": {"source": "a calculated one from the Materials Project", "space_group": "Fmm2", "cell": {"a": 12.798, "b": 14.19, "c": 12.488}, "sites": [["Ba", "4a", 0, 0, 0], ["Ba", "8b", 0.25, 0.25, 0.1], ["Ba", "8d", 0.1452, 0, 0.3507], ["Ga", "8c", 0, 0.2495, 0.3449], ["Ga", "8d", 0.0972, 0, 0.7174], ["Se", "8c", 0, 0.1476, 0.1918], ["Se", "8c", 0, 0.1505, 0.4982], ["Se", "8d", 0.2442, 0, 0.5986], ["Se", "16e", 0.1504, 0.1417, 0.8387]]}}, "values": {"formation_energy_eV_per_atom": -1.631, "energy_above_hull_meV_per_atom": 2, "cohesive_energy_eV_per_atom": 4.28, "band_gap_eV": 2.33, "gap_is_direct": false, "least_direct_gap_eV": 2.34, "density_g_per_cm3": 5.42, "volume_Å3_per_atom": 28.3, "magnetic_order": "none", "dimensions_of_bonding": 3, "is_polar": true, "nearest_neighbours_Å": {"Ga–Se": 2.35, "Ba–Se": 3.14}, "neighbours": {"Ba1 and Ba3": "8 Se at 3.14 to 3.41 Å", "Ba2": "10 Se (4 at 3.51, 4 at 3.62 and 2 at 3.76 Å)", "Ga1": "4 Se (1 at 2.35, 1 at 2.36 and 2 at 2.43 Å) [GaSe₄ tetrahedron, angles 103 to 113°]", "Ga2": "3 Se (1 at 2.36 and 2 at 2.57 Å) and 1 Ga at 2.45 Å [GaSe₃, with angles of 99 and 101°]", "Se1 and Se3": "1 Ga at 2.36 Å and 5 Ba at 3.14 to 3.62 Å", "Se2": "1 Ga at 2.35 Å and 4 Ba (2 at 3.34 and 2 at 3.62 Å)", "Se4": "2 Ga at 2.43 and 2.57 Å (107° apart) and 4 Ba at 3.23 to 3.76 Å"}, "shortest_distances_of_other_pairs_Å": {"Ba–Ba": 3.6, "Ba–Ga": 3.62}, "lowest_mixture_of_other_formulas": [{"formula": "Ba2Ga2Se5", "space_group": "Pbca", "share_of_atoms": 0.526, "formation_energy_eV_per_atom": -1.531, "structure_is_by_analogy": true}, {"formula": "Ba5Ga2Se8", "space_group": "Cmce", "share_of_atoms": 0.439, "formation_energy_eV_per_atom": -1.884, "structure_is_from": "the Materials Project"}, {"formula": "Ga", "share_of_atoms": 0.035}], "energy_above_that_mixture_meV_per_atom": 2}, "notes_on_the_results": {"notes": ["Through its 8 Se, Ba1 shares faces with 8 Ba, edges with 4 Ga, and corners with 4 Ba and 4 Ga. Through its 10 Se, Ba2 shares faces with 6 Ba, edges with 4 Ba and 6 Ga, and corners with 8 Ba and 2 Ga. Through its 8 Se, Ba3 shares faces with 7 Ba and 1 Ga, edges with 2 Ga, and corners with 6 Ba and 3 Ga. Through its 4 Se, Ga1 shares edges with 7 Ba, and corners with 3 Ba and 2 Ga (Ga–Se–Ga 107°). Through its 3 Se, Ga2 shares a face with 1 Ba, edges with 3 Ba, and corners with 4 Ba and 2 Ga (Ga–Se–Ga 107°).", "No moments survive from a start with parallel spins.", "The band gap is indirect, from the zone-boundary point k = (0, 0, 1) to a point near k = (0.52, 0.98, 0). At their nearest, the two edges' k-points lie 0.24 Å⁻¹ apart. The least direct gap lies at a point near k = (0.52, 0.98, 0). Here k is in the reciprocal axes of the conventional cell."], "on_the_method": {"known_error": "On compounds with a large volume per atom in our tests, it missed measured formation enthalpies by 0.06 eV per atom and volumes by 1.7% on average. Its competing phases and elements may have used any of our builds. Put on one zero, their energies agreed within 0.13 meV per atom in nine of ten, but about one magnetic run in fifty ended in another state."}}, "run_times": {"relaxation_and_ground_state": ["r²SCAN+rVV10 single point (19 atoms, 16 k-points, spin-polarised): 31 s on 4 vCPUs (AMD EPYC).", "r²SCAN+rVV10 relaxation (19 atoms, 16 k-points, 6 steps): 17 s on 16 vCPUs (AMD EPYC).", "r²SCAN+rVV10 single point (19 atoms, 75 k-points): 16 s on 16 vCPUs (AMD EPYC).", "r²SCAN+rVV10 single point with band energies, 3 runs (19 atoms, 16 k-points): from 18 s (bands at 30 k-points) to 23 s (bands at 50 k-points) on 16 vCPUs (AMD EPYC), summing to 63 s.", "Together these used 28 vCPU-minutes."]}}